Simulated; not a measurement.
{"formula": "BaAu2Al2", "space_group": "C2/c", "property": "relaxed structure and formation energy", "method": {"name": "r²SCAN", "program": "our DFT code", "known_error": "On alloys and other crystals with few anions or none in our tests, it missed measured formation enthalpies by 0.05 eV per atom and volumes by 1.5% on average. Its competing phases and elements may have used any of our builds. Put on one zero, their energies agreed within 0.13 meV per atom in nine of ten, but about one magnetic run in fifty ended in another state."}, "notes": ["A learned potential took the relaxation's first steps, and DFT finished it. No distortion of lower symmetry was looked for, except any that an order of spins or orbitals brings, so the crystal may be unstable against one.", "The values with spin–orbit coupling rest on a further run, with no atom moved. All the others leave it out. In our tests on six compounds, our DFT code and VASP differed by 0.01 eV per atom on average in the coupling's effect on the formation energy.", "The hull is built from a list of measured and predicted phases of these elements, in the same method. Most of those were relaxed by a learned potential and then loosely by DFT, which in a few left the potential's cell as it was.", "In our tests the cohesive energies of 22 transition metals missed by 0.4 eV per atom on average, and a compound carries its elements' errors in proportion.", "The states at the Fermi level are averaged over about 0.1 eV.", "The formation energy is relative to bcc Ba, fcc Au and fcc Al."], "values": {"formation_energy_eV_per_atom": -0.689, "energy_above_hull_meV_per_atom": 0, "cohesive_energy_eV_per_atom": 3.9, "band_gap_eV": 0.0, "states_at_fermi_level_per_eV_per_atom": 0.36, "unenhanced_sommerfeld_coefficient_mJ_per_K2_per_mol_of_atoms": 0.84, "density_g_per_cm3": 7.83, "volume_Å3_per_atom": 24.83, "magnetic_order": "none", "formation_energy_with_spin_orbit_eV_per_atom": -0.717, "band_gap_with_spin_orbit_eV": 0.0, "states_at_fermi_level_with_spin_orbit_per_eV_per_atom": 0.34, "dimensions_of_bonding": 3, "is_polar": false, "nearest_neighbours_Å": {"Au–Al": 2.5, "Ba–Au": 3.44}, "neighbours": {"Ba": "8 Au at 3.44 to 3.91 Å, 10 Al at 3.77 to 4.28 Å and 2 Ba at 4.34 Å", "Au": "4 Al at 2.50 to 2.62 Å, 1 Au at 2.94 Å and 4 Ba at 3.44 to 3.91 Å", "Al": "4 Au at 2.50 to 2.62 Å, 2 Al at 2.80 and 2.88 Å and 3 Ba (1 at 3.77, 1 at 3.78 and 1 at 3.84 Å)"}, "lowest_mixture_of_other_formulas": [{"formula": "Ba2Au5Al5", "space_group": "Amm2", "share_of_atoms": 0.8, "formation_energy_eV_per_atom": -0.685, "structure_is_by_analogy": true}, {"formula": "BaAuAl", "space_group": "P2_13", "share_of_atoms": 0.2, "formation_energy_eV_per_atom": -0.702, "structure_is_from": "OQMD"}], "energy_above_that_mixture_meV_per_atom": 0}, "structure": {"cell": {"a": 11.376, "b": 7.326, "c": 8.068, "beta": 132.38}, "sites": [["Ba", "4e", 0, 0.1089, 0.25], ["Au", "8f", 0.1928, 0.3396, 0.0972], ["Al", "8f", 0.1062, 0.4157, 0.7109]], "relaxed_in": "r²SCAN", "before_relaxation": {"source": "a guess, made by putting other elements into another crystal's structure, and relaxing or resizing it with learned potentials", "space_group": "C2/c", "cell": {"a": 11.519, "b": 7.258, "c": 8.082, "beta": 132.85}, "sites": [["Ba", "4e", 0, 0.1139, 0.25], ["Au", "8f", 0.1885, 0.3429, 0.0906], ["Al", "8f", 0.1097, 0.4111, 0.7121]]}}, "notes_on_the_results": {"notes": ["Learned potentials relaxed some other structures of this formula and put them higher, and DFT didn't calculate them, so one may still be lower. The nearest are in space groups I4/mmm, P4/nmm and Pnma, and are estimated to lie about 15, 40 and 45 meV per atom higher.", "The relaxed crystal is itself among the listed phases, one built by analogy with a form of BaPt₂Ga₂.", "No lower state came from starting with parallel spins."]}, "run_times": {"relaxation_and_ground_state": ["The learned potential PET-MAD, first guess at the structure, which DFT may not use (10 atoms): 9 s on 4 vCPUs (AMD EPYC).", "Our DFT code, r²SCAN single point, 2 runs (10 atoms): 12 s (45 k-points, spin-polarised) and 16 s (144 k-points, light settings) on 4 vCPUs (AMD EPYC).", "Our DFT code, r²SCAN single point, 3 runs (10 atoms): from 9 s (144 k-points, spin-polarised, light settings) to 11 s (360 k-points) on 16 vCPUs (AMD EPYC), summing to 30 s.", "Our DFT code, r²SCAN relaxation, 2 runs (10 atoms): 13 s (180 k-points, 6 steps) and 21 s (360 k-points, 5 steps) on 16 vCPUs (AMD EPYC).", "Our DFT code, r²SCAN single point with band energies (10 atoms, 192 k-points, bands at 242 k-points): 22 s on 16 vCPUs (AMD EPYC).", "Our DFT code, r²SCAN single point with density of states (10 atoms, 100 k-points, 800-point k-mesh for the density of states): 12 s on 16 vCPUs (AMD EPYC).", "Our DFT code, r²SCAN+SOC single point with density of states (10 atoms, 100 k-points, 800-point k-mesh for the density of states): 40 s on 16 vCPUs (AMD EPYC).", "Together these used 39 vCPU-minutes."]}}